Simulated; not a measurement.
{"formula": "Cs2RbCo(CN)6", "space_group": "P2_1/c", "property": "Bader charges", "method": {"name": "r²SCAN, with Bader's analysis of the density", "program": "our DFT code", "known_error": "In our tests on over 100 crystals, our DFT code's and VASP's mean charges of an element differed by 0.01 e in the median, and by about 0.3 e at most, in perchlorates, where our DFT code's match a calculation with all the electrons."}, "notes": ["A Bader charge is not an oxidation state: in a salt it's usually smaller, and in an alloy it also counts how the atoms share the space.", "Our own script averages the atoms' charges, and gives any maximum of the density on a bond between two like atoms of a non-metal or metalloid to those atoms.", "The remaining notes are on the crystal's structure and ground state.", "The gap in r²SCAN is typically 20 to 30% too narrow, by our tests.", "r²SCAN puts the magnetic metals Cr, Fe and Co too low in energy beside many of their compounds, so this crystal's energy above the hull may be too high."], "values": {"mean_charges_e": {"Cs": 0.91, "Rb": 0.9, "Co": 1.01, "C": 0.86, "N": -1.48}, "mean_basin_volumes_Å3": {"Cs": 40.2, "Rb": 28.0, "Co": 7.7, "C": 10.7, "N": 24.5}}, "structure": {"cell": {"a": 7.75, "b": 8.274, "c": 13.471, "beta": 124.13}, "sites": [["Cs", "4e", 0.2209, 0.0738, 0.7466], ["Rb", "2a", 0, 0, 0], ["Co", "2d", 0.5, 0, 0.5], ["C", "4e", 0.2681, 0.1208, 0.4657], ["C", "4e", 0.3377, 0.6888, 0.9532], ["C", "4e", 0.4233, 0.0296, 0.3424], ["N", "4e", 0.121, 0.1935, 0.442], ["N", "4e", 0.2343, 0.6957, 0.4234], ["N", "4e", 0.377, 0.0516, 0.245]], "relaxed_in": "r²SCAN", "starting_structure": "a calculated one from the Open Quantum Materials Database"}, "ground_state": {"method": "r²SCAN", "program": "our DFT code", "energy_above_hull_meV_per_atom": 26, "magnetic_order": "none"}, "notes_on_the_results": {"notes": ["The basins leave out 8% of the cell, where the density is under 0.001 electrons per bohr³."]}, "run_times": {"this_property": ["Our DFT code, r²SCAN single point with Bader charges (32 atoms, 60 k-points): 26 s on 16 vCPUs (AMD EPYC)."]}}